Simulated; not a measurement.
{"formula": "Y8Ni2Ru", "space_group": "C2/m", "property": "orbital make-up of the electronic states", "method": {"name": "r²SCAN, with Löwdin's projections of the states", "program": "our DFT code", "known_error": "In our tests on 61 crystals, our DFT code and VASP agreed within 0.05 eV on a centre and 1 point on a share nine times in ten, but another choice of orbitals often changes a share by 10 to 60% of itself, and typically moves a centre by 0.1 eV, or by 0.3 for an early metal's d and 0.7 for a metal's p."}, "notes": ["Our DFT code projects the states on free atoms' orbitals, made orthogonal by Löwdin's method, and our own script averages over energy, so counts and shares are approximate.", "A shell's centre is the mean energy of the middle 80% of its filled states, over all its element's atoms, and its marks are the means around their 10% and 90% points. Its count includes its share of the bonds, so a formally empty shell has one too.", "Energies are from the Fermi level, and states are counted down to −12 eV, or −17 for Y 4d. A shell may have gaps between its marks, so its centre is a mean and needn't be a level. Weight in a distant band can pull a mark far out, and the centre too.", "Densities of states are of both spins, and are converged to about 5%, except beside narrow peaks and in dips. Those at the Fermi level are averaged over about 0.1 eV, so beside a steep edge they take in its tail.", "The rest of the states lies in shells that aren't named, such as most elements' outer s, or in no orbital, as between the atoms. Most metals' empty p shells aren't projected on, so their neighbours' counts and shares take in part of that weight.", "The d shell of Y is wide enough to take in part of the neighbours' states, so its weight in the filled states and at the Fermi level can be too high."], "caution": "The crystal's structure or ground state is in some doubt; see the notes after the results.", "values": {"filled_shells": {"Y 4d": {"electrons_per_atom": 2.1, "centre_eV": -1.39, "lower_mark_eV": -2.7, "upper_mark_eV": -0.2}, "Ni 3d": {"electrons_per_atom": 8.8, "centre_eV": -1.78, "lower_mark_eV": -2.2, "upper_mark_eV": -1.2}, "Ru 4d": {"electrons_per_atom": 7.5, "centre_eV": -1.8, "lower_mark_eV": -2.4, "upper_mark_eV": -1.1}}, "states_at_the_fermi_level_per_eV_per_atom": 0.93, "mean_states_per_eV_per_atom_in_ranges_from_the_fermi_level": {"−1.5 to 0 eV": 0.92, "−0.3 to 0 eV": 0.98, "0 to 0.3 eV": 0.81, "0 to 1.5 eV": 0.92}, "shares_at_the_fermi_level_percent": {"Y 4d": 70, "Ni 3d": 9, "Ru 4d": 3, "the rest": 18}, "states_at_the_fermi_level_per_eV_per_atom_of_its_element": {"Y 4d": 0.89, "Ni 3d": 0.48, "Ru 4d": 0.29}}, "structure": {"cell": {"a": 17.074, "b": 5.063, "c": 6.633, "beta": 106.21}, "sites": [["Y", "4i", 0.0909, 0, 0.4421], ["Y", "4i", 0.1703, 0, 0.9751], ["Y", "4i", 0.3002, 0, 0.6761], ["Y", "4i", 0.4624, 0, 0.2048], ["Ni", "4i", 0.3099, 0, 0.2852], ["Ru", "2a", 0, 0, 0]], "relaxed_in": "r²SCAN", "starting_structure": "a calculated one from the Alexandria database"}, "ground_state": {"method": "r²SCAN", "program": "our DFT code", "energy_above_hull_meV_per_atom": 59, "magnetic_order": "ferromagnetic"}, "notes_on_the_results": {"notes": ["Within 1.5 eV of the Fermi level the density of states, per eV and atom and averaged over about 0.1 eV, is highest (1.62) at the upper end of that range. Within 1.5 eV of the Fermi level it is lowest (0.53) at +0.65 eV.", "The remaining notes are on the crystal's structure and ground state.", "DFT often gives a metal weak moments that the real one lacks, so this one's may not be real."]}, "run_times": {"this_property": ["Our DFT code, r²SCAN single point with density of states (11 atoms, 384 k-points, 2,156-point k-mesh for the density of states, spin-polarised): 3.4 min on 16 vCPUs (AMD EPYC)."]}}